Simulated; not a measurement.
{"formula": "Sc2TeO6", "space_group": "P4_2/mnm", "property": "effective masses", "method": {"name": "r²SCAN without spin–orbit coupling or phonons, as the bare bands' conductivity masses, averaged over each edge's carriers at 300 K", "program": "The DFT code and BoltzTraP2 26.3.1", "known_error": "In our tests against HSE06 with spin–orbit coupling, r²SCAN's mean masses were 8% off for the electrons of 12 semiconductors and 13% off for the holes of nine, which were mostly too light."}, "notes": ["A carrier's mass is the harmonic mean over directions.", "The distance to the next band is the least at one k-point, among the states within 0.1 eV of the edge.", "The remaining notes are on the crystal's structure and ground state.", "The gap in r²SCAN is typically 20 to 30% too narrow, by our tests."], "structure": {"cell": {"a": 4.739, "c": 9.46}, "sites": [["Sc", "4e", 0, 0, 0.3351], ["Te", "2a", 0, 0, 0], ["O", "4f", 0.2889, 0.2889, 0], ["O", "8j", 0.3117, 0.3117, 0.3463]], "relaxed_in": "r²SCAN", "starting_structure": "a calculated one from the Alexandria database"}, "values": {"electron_mass_mₑ": 1.7, "electron_masses_by_direction_mₑ": {"in the ab plane": 6.5, "along c": 0.7}, "electron_density_of_states_mass_mₑ": 3.4, "effective_density_of_conduction_states_at_300_K_per_cm3": 1.6e+20, "conduction_bottom_at": "Γ", "distance_to_the_next_conduction_band_eV": 0.62, "hole_mass_mₑ": 2.0, "hole_masses_by_direction_mₑ": {"in the ab plane": 1.9, "along c": 2.1}, "hole_density_of_states_mass_mₑ": 2.0, "effective_density_of_valence_states_at_300_K_per_cm3": 6.8e+19, "valence_top_at": "Γ", "distance_to_the_next_valence_band_eV": 0.25}, "ground_state": {"method": "r²SCAN", "program": "dft", "energy_above_hull_meV_per_atom": 11, "magnetic_order": "none"}, "notes_on_the_results": {"notes": ["The remaining notes are on the crystal's structure and ground state.", "The crystal lies 11 meV per atom above another structure of this formula, one from the Materials Project in space group P321."]}, "run_times": {"this_property": ["r²SCAN single point with band energies, 3 runs (18 atoms, 75 k-points): from 7 s (bands at 9 k-points) to 12 s (bands at 32 k-points) on 4 vCPUs (AMD EPYC), summing to 26 s.", "r²SCAN single point with band energies, 4 runs (18 atoms, 75 k-points): from 9 s (bands at 164 k-points) to 16 s (bands at 320 k-points) on 16 vCPUs (AMD EPYC), summing to 53 s.", "BoltzTraP2, band interpolation and Boltzmann transport (18 atoms, 4 bands, 422 irreducible k-points): 13 s on 4 vCPUs (AMD EPYC).", "Together these used 17 vCPU-minutes."]}}